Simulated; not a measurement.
{"formula": "AgIn6Bi2", "space_group": "P2_1/c", "property": "electric field gradients and quadrupole couplings", "method": {"name": "r²SCAN+rVV10", "program": "dft", "known_error": "In our tests on 74 crystals, 83 quadrupole couplings of various elements lay typically 10% from the measured ones, and within 25% four times in five, though small ones can be far off."}, "notes": ["The gradients are for atoms at rest. Vzz is the tensor's principal value of largest size. A coupling is the size of eQVzz/h, for the isotope's tabulated quadrupole moment Q (Stone, IAEA, INDC(NDS)-0833, 2021, and for Bi arXiv:2503.19488). A site's number counts its element's sites in the structure's order. The gradients are calculated with harder PAW data than usual, which can change the gradients at elements other than Bi by about a tenth.", "Spin–orbit coupling is left out, which can move the gradients at and beside In and Bi. In our tests it moved some heavy elements' by next to nothing, and Bi's in Bi₂Se₃ by over half."], "caution": "Some of these results are doubtful; see the notes after them.", "structure": {"cell": {"a": 7.96, "b": 9.086, "c": 6.639, "beta": 97.28}, "sites": [["Ag", "2a", 0, 0, 0], ["In", "4e", 0.0162, 0.1973, 0.6427], ["In", "4e", 0.329, 0.5563, 0.7342], ["In", "4e", 0.3819, 0.2493, 0.9994], ["Bi", "4e", 0.2679, 0.5759, 0.2185]], "relaxed_in": "r²SCAN+rVV10", "starting_structure": "a calculated one from the Alexandria database"}, "values": {"sites": {"Ag": {"Vzz_1e21_V_per_m2": 2.09, "asymmetry": 0.38}, "In1": {"Vzz_1e21_V_per_m2": -7.81, "asymmetry": 0.88, "isotope": "115In", "quadrupole_coupling_size_MHz": 146, "highest_NQR_line_MHz": 22.7}, "In2": {"Vzz_1e21_V_per_m2": -4.92, "asymmetry": 0.85, "isotope": "115In", "quadrupole_coupling_size_MHz": 91.9, "highest_NQR_line_MHz": 14.4}, "In3": {"Vzz_1e21_V_per_m2": 2.75, "asymmetry": 0.48, "isotope": "115In", "quadrupole_coupling_size_MHz": 51.3, "highest_NQR_line_MHz": 8.39}, "Bi": {"Vzz_1e21_V_per_m2": 17.7, "asymmetry": 0.72, "Vzz_axis": "at 23° to its shortest bond (to Ag)", "isotope": "209Bi", "quadrupole_coupling_size_MHz": 180, "highest_NQR_line_MHz": 28.7}}}, "ground_state": {"method": "r²SCAN+rVV10", "program": "dft", "energy_above_hull_meV_per_atom": 80, "magnetic_order": "none"}, "notes_on_the_results": {"notes": ["At Bi, a coarser mesh of k-points changes the gradient by 8%.", "By Löwdin's projections, Bi's p orbital along the axis of Vzz holds 0.99 electrons, and the two across it 1.03 each on average. These counts move charge from anions to cations, so they compare only between sites with like neighbours, and to about 0.03 electron. In our tests an imbalance of under 0.2 electron followed the gradient poorly.", "At Ag, In1, In2 and In3, a coarser mesh of k-points may change the gradient by up to a quarter, or by 0.04 × 10²¹ V/m² where it is small.", "Where the asymmetry is near 1, Vzz's sign and axis say little."]}, "run_times": {"this_property": ["r²SCAN+rVV10 single point with electric field gradients, 2 runs (18 atoms, 800 eV cutoff): 89 s (180 k-points) and 4.9 min (400 k-points) on 16 vCPUs (Intel Xeon).", "r²SCAN+rVV10 single point (18 atoms, 180 k-points): 74 s on 16 vCPUs (Intel Xeon).", "Together these used 2.0 vCPU-hours."]}}